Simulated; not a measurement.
{"series": "On surfaces of Al₂O₃ that end in a halide, BCl₃ hands one Cl to a metal atom, and leaves with one of the surface's halogen atoms", "what_changes": "the face or the site", "about": "These values are gathered from the members' own records, and the series may have further members that aren't given here. A pair of members is compared in the methods that have both. The methods disagree on it if two put it in opposite orders, each by more than any stated margin, and it's otherwise too close to tell if one is within that margin. Signs are counted likewise. A percentage is null where the mean size is within the margin. Agreement between methods doesn't show that they're right.", "quantities": [{"quantity": "the barrier from the lowest earlier minimum on the surface to the saddle, in eV", "methods_and_checks": ["A model of a step in thermal atomic layer etching. Materials and reagents are varied systematically, so this pair needn't be a known or workable etch. A star marks what is bound to the surface. Each gas is the one written molecule, though some would condense or form dimers, as those of Al and Ga do strongly. Plane-wave PAW DFT on slabs in the DFT code, with no zero-point terms. A learned potential proposed the structures, r²SCAN+rVV10 converged them, and any other method is a single point on those. This sort missed our check against the temperatures at which chlorosilanes begin to exchange Cl for F on fluoride powders, which tests only an order. Over 14 cases, the path's highest point over the free reagent in r²SCAN+rVV10 put 16 of 22 like pairs (73%) in the measured order, where the mark was 75% and chance gives 50%. No other reagent or sort of surface was tested. Si(CH₃)₄, which doesn't react, lay above SiCl₄ on 5 of the 5 fluorides that have both values, where the mark was 5 of 6. No single step's measured barrier was found. RPBE has no dispersion term, so can put a state that dispersion binds, as it does a large adsorbed molecule, far too high. The methods' agreement is therefore also counted without it. A search with twice the effort and another seed led DFT to a highest saddle or a product over 0.1 eV lower in 8 of 28 repeated cases (by up to 1.19 eV), and to another sort of outcome in 3. On bare oxides alone, it found a lower one in 4 of 7. "], "members": [{"member": "amorphous Al₂O₃ with 7.2 F per nm²", "note": "F* + BCl₃ → Cl* + BFCl₂. B goes to a terminal F of the same Al atom. Another pose relaxed to a reacted state, so there may be an easier way. It's on the prepared surface, which can rebuild to a lower form. Its own record lists a doubt.", "r²SCAN+rVV10": 0.22, "HSE06-D3(BJ)": 0.24, "rev-vdW-DF2": 0.24, "RPBE": 0.32, "ωB97M-V": 0.2}, {"member": "fluorinated α-Al₂O₃(0001), with 10.2 F per nm²", "note": "F* + BCl₃ → Cl* + BFCl₂. B goes to a terminal F of the same Al atom. The B–F bond forms before the path's start. Any barrier on the way into that adduct is unknown. It's on the prepared surface, which can rebuild to a lower form. Its own record lists a doubt.", "r²SCAN+rVV10": 0.07, "HSE06-D3(BJ)": 0.08, "rev-vdW-DF2": 0.06, "RPBE": 0.05, "ωB97M-V": 0.07}, {"member": "fluorinated α-Al₂O₃(0001), with 15.3 F per nm²", "note": "F* + BCl₃ → Cl* + BFCl₂. B goes to a bridging F of the same Al atom. The path also pulls the metal atom from its site. Its path ends far above the lowest product."}], "agreement": {"margin": 0.03, "all methods but RPBE": {"on_each_member's_sign": {"agree": 2, "disagree": 0}, "on_each_pair's_order": {"agree": 1, "disagree": 0}}, "all methods": {"on_each_member's_sign": {"agree": 2, "disagree": 0}, "on_each_pair's_order": {"agree": 1, "disagree": 0}}, "HSE06-D3(BJ) against r²SCAN+rVV10": {"on_each_member's_sign": {"agree": 2, "disagree": 0}, "on_each_pair's_order": {"agree": 1, "disagree": 0}, "mean_difference": 0.015, "mean_absolute_difference_as_percent_of_the_mean_size": 10.3, "mean_absolute_difference_in_changes_between_members_as_percent_of_their_mean_size": 6.7}, "rev-vdW-DF2 against r²SCAN+rVV10": {"on_each_member's_sign": {"agree": 2, "disagree": 0}, "on_each_pair's_order": {"agree": 1, "disagree": 0}, "mean_difference": 0.005, "mean_absolute_difference_as_percent_of_the_mean_size": 10.3, "mean_absolute_difference_in_changes_between_members_as_percent_of_their_mean_size": 20.0}, "ωB97M-V against r²SCAN+rVV10": {"on_each_member's_sign": {"agree": 2, "disagree": 0}, "on_each_pair's_order": {"agree": 1, "disagree": 0}, "mean_difference": -0.01, "mean_absolute_difference_as_percent_of_the_mean_size": 6.9, "mean_absolute_difference_in_changes_between_members_as_percent_of_their_mean_size": 13.3}, "RPBE against r²SCAN+rVV10": {"on_each_member's_sign": {"agree": 2, "disagree": 0}, "on_each_pair's_order": {"agree": 1, "disagree": 0}, "mean_difference": 0.04, "mean_absolute_difference_as_percent_of_the_mean_size": 41.4, "mean_absolute_difference_in_changes_between_members_as_percent_of_their_mean_size": 80.0}}}, {"quantity": "the largest rise on the whole way from the reactants to the products, any desorption included, in eV", "methods_and_checks": ["A model of a step in thermal atomic layer etching. Materials and reagents are varied systematically, so this pair needn't be a known or workable etch. A star marks what is bound to the surface. Each gas is the one written molecule, though some would condense or form dimers, as those of Al and Ga do strongly. Plane-wave PAW DFT on slabs in the DFT code, with no zero-point terms. A learned potential proposed the structures, r²SCAN+rVV10 converged them, and any other method is a single point on those. This sort missed our check against the temperatures at which chlorosilanes begin to exchange Cl for F on fluoride powders, which tests only an order. Over 14 cases, the path's highest point over the free reagent in r²SCAN+rVV10 put 16 of 22 like pairs (73%) in the measured order, where the mark was 75% and chance gives 50%. No other reagent or sort of surface was tested. Si(CH₃)₄, which doesn't react, lay above SiCl₄ on 5 of the 5 fluorides that have both values, where the mark was 5 of 6. No single step's measured barrier was found. RPBE has no dispersion term, so can put a state that dispersion binds, as it does a large adsorbed molecule, far too high. The methods' agreement is therefore also counted without it. A search with twice the effort and another seed led DFT to a highest saddle or a product over 0.1 eV lower in 8 of 28 repeated cases (by up to 1.19 eV), and to another sort of outcome in 3. On bare oxides alone, it found a lower one in 4 of 7. "], "members": [{"member": "amorphous Al₂O₃ with 7.2 F per nm²", "note": "F* + BCl₃ → Cl* + BFCl₂. B goes to a terminal F of the same Al atom. Another pose relaxed to a reacted state, so there may be an easier way. It's on the prepared surface, which can rebuild to a lower form. Its own record lists a doubt.", "r²SCAN+rVV10": 0.49, "HSE06-D3(BJ)": 0.48, "rev-vdW-DF2": 0.4, "RPBE": 0.48, "ωB97M-V": 0.49}, {"member": "fluorinated α-Al₂O₃(0001), with 10.2 F per nm²", "note": "F* + BCl₃ → Cl* + BFCl₂. B goes to a terminal F of the same Al atom. The B–F bond forms before the path's start. Any barrier on the way into that adduct is unknown. It's on the prepared surface, which can rebuild to a lower form. In r²SCAN+rVV10 it is the leaving molecule's desorption (with any later settling of the surface), after the exchange, from the most strongly bound state that a separate search found, into which no path was calculated. Along the path alone it's 0.36 eV. Its own record lists a doubt.", "r²SCAN+rVV10": 0.52, "HSE06-D3(BJ)": 0.42, "rev-vdW-DF2": 0.34, "RPBE": 0.53, "ωB97M-V": 0.51}, {"member": "fluorinated α-Al₂O₃(0001), with 15.3 F per nm²", "note": "F* + BCl₃ → Cl* + BFCl₂. B goes to a bridging F of the same Al atom. The path also pulls the metal atom from its site. Its path ends far above the lowest product."}], "agreement": {"margin": 0.03, "all methods but RPBE": {"on_each_member's_sign": {"agree": 2, "disagree": 0}, "on_each_pair's_order": {"agree": 0, "disagree": 0, "too_close_to_tell": 1}}, "all methods": {"on_each_member's_sign": {"agree": 2, "disagree": 0}, "on_each_pair's_order": {"agree": 0, "disagree": 1}}, "HSE06-D3(BJ) against r²SCAN+rVV10": {"on_each_member's_sign": {"agree": 2, "disagree": 0}, "on_each_pair's_order": {"agree": 0, "disagree": 0, "too_close_to_tell": 1}, "mean_difference": -0.055, "mean_absolute_difference_as_percent_of_the_mean_size": 10.9, "mean_absolute_difference_in_changes_between_members_as_percent_of_their_mean_size": 300.0}, "rev-vdW-DF2 against r²SCAN+rVV10": {"on_each_member's_sign": {"agree": 2, "disagree": 0}, "on_each_pair's_order": {"agree": 0, "disagree": 0, "too_close_to_tell": 1}, "mean_difference": -0.135, "mean_absolute_difference_as_percent_of_the_mean_size": 26.7, "mean_absolute_difference_in_changes_between_members_as_percent_of_their_mean_size": 300.0}, "ωB97M-V against r²SCAN+rVV10": {"on_each_member's_sign": {"agree": 2, "disagree": 0}, "on_each_pair's_order": {"agree": 0, "disagree": 0, "too_close_to_tell": 1}, "mean_difference": -0.005, "mean_absolute_difference_as_percent_of_the_mean_size": 1.0, "mean_absolute_difference_in_changes_between_members_as_percent_of_their_mean_size": 33.3}, "RPBE against r²SCAN+rVV10": {"on_each_member's_sign": {"agree": 2, "disagree": 0}, "on_each_pair's_order": {"agree": 0, "disagree": 0, "too_close_to_tell": 1}, "mean_difference": 0.0, "mean_absolute_difference_as_percent_of_the_mean_size": 2.0, "mean_absolute_difference_in_changes_between_members_as_percent_of_their_mean_size": 66.7}}}, {"quantity": "the saddle's energy from the gas, in eV", "methods_and_checks": ["A model of a step in thermal atomic layer etching. Materials and reagents are varied systematically, so this pair needn't be a known or workable etch. A star marks what is bound to the surface. Each gas is the one written molecule, though some would condense or form dimers, as those of Al and Ga do strongly. Plane-wave PAW DFT on slabs in the DFT code, with no zero-point terms. A learned potential proposed the structures, r²SCAN+rVV10 converged them, and any other method is a single point on those. This sort missed our check against the temperatures at which chlorosilanes begin to exchange Cl for F on fluoride powders, which tests only an order. Over 14 cases, the path's highest point over the free reagent in r²SCAN+rVV10 put 16 of 22 like pairs (73%) in the measured order, where the mark was 75% and chance gives 50%. No other reagent or sort of surface was tested. Si(CH₃)₄, which doesn't react, lay above SiCl₄ on 5 of the 5 fluorides that have both values, where the mark was 5 of 6. No single step's measured barrier was found. RPBE has no dispersion term, so can put a state that dispersion binds, as it does a large adsorbed molecule, far too high. The methods' agreement is therefore also counted without it. A search with twice the effort and another seed led DFT to a highest saddle or a product over 0.1 eV lower in 8 of 28 repeated cases (by up to 1.19 eV), and to another sort of outcome in 3. On bare oxides alone, it found a lower one in 4 of 7. "], "members": [{"member": "amorphous Al₂O₃ with 7.2 F per nm²", "note": "F* + BCl₃ → Cl* + BFCl₂. B goes to a terminal F of the same Al atom. Another pose relaxed to a reacted state, so there may be an easier way. It's on the prepared surface, which can rebuild to a lower form. Its own record lists a doubt.", "r²SCAN+rVV10": -0.3, "HSE06-D3(BJ)": -0.3, "rev-vdW-DF2": -0.17, "RPBE": 0.48, "ωB97M-V": -0.33}, {"member": "fluorinated α-Al₂O₃(0001), with 10.2 F per nm²", "note": "F* + BCl₃ → Cl* + BFCl₂. B goes to a terminal F of the same Al atom. The B–F bond forms before the path's start. Any barrier on the way into that adduct is unknown. It's on the prepared surface, which can rebuild to a lower form. Its own record lists a doubt.", "r²SCAN+rVV10": -0.43, "HSE06-D3(BJ)": -0.43, "rev-vdW-DF2": -0.26, "RPBE": 0.53, "ωB97M-V": -0.45}, {"member": "fluorinated α-Al₂O₃(0001), with 15.3 F per nm²", "note": "F* + BCl₃ → Cl* + BFCl₂. B goes to a bridging F of the same Al atom. The path also pulls the metal atom from its site. Its path ends far above the lowest product."}], "agreement": {"margin": 0.03, "all methods but RPBE": {"on_each_member's_sign": {"agree": 2, "disagree": 0}, "on_each_pair's_order": {"agree": 1, "disagree": 0}}, "all methods": {"on_each_member's_sign": {"agree": 0, "disagree": 2}, "on_each_pair's_order": {"agree": 0, "disagree": 1}}, "HSE06-D3(BJ) against r²SCAN+rVV10": {"on_each_member's_sign": {"agree": 2, "disagree": 0}, "on_each_pair's_order": {"agree": 1, "disagree": 0}, "mean_difference": 0.0, "mean_absolute_difference_as_percent_of_the_mean_size": 0.0, "mean_absolute_difference_in_changes_between_members_as_percent_of_their_mean_size": 0.0}, "rev-vdW-DF2 against r²SCAN+rVV10": {"on_each_member's_sign": {"agree": 2, "disagree": 0}, "on_each_pair's_order": {"agree": 1, "disagree": 0}, "mean_difference": 0.15, "mean_absolute_difference_as_percent_of_the_mean_size": 41.1, "mean_absolute_difference_in_changes_between_members_as_percent_of_their_mean_size": 30.8}, "ωB97M-V against r²SCAN+rVV10": {"on_each_member's_sign": {"agree": 2, "disagree": 0}, "on_each_pair's_order": {"agree": 1, "disagree": 0}, "mean_difference": -0.025, "mean_absolute_difference_as_percent_of_the_mean_size": 6.8, "mean_absolute_difference_in_changes_between_members_as_percent_of_their_mean_size": 7.7}, "RPBE against r²SCAN+rVV10": {"on_each_member's_sign": {"agree": 0, "disagree": 2}, "on_each_pair's_order": {"agree": 0, "disagree": 1}, "mean_difference": 0.87, "mean_absolute_difference_as_percent_of_the_mean_size": 238.4, "mean_absolute_difference_in_changes_between_members_as_percent_of_their_mean_size": 138.5}}}, {"quantity": "the adsorption energy, in eV", "methods_and_checks": ["A model of a step in thermal atomic layer etching. Materials and reagents are varied systematically, so this pair needn't be a known or workable etch. A star marks what is bound to the surface. Each gas is the one written molecule, though some would condense or form dimers, as those of Al and Ga do strongly. Plane-wave PAW DFT on slabs in the DFT code, with no zero-point terms. A learned potential proposed the structures, r²SCAN+rVV10 converged them, and any other method is a single point on those. This sort missed our check against the temperatures at which chlorosilanes begin to exchange Cl for F on fluoride powders, which tests only an order. Over 14 cases, the path's highest point over the free reagent in r²SCAN+rVV10 put 16 of 22 like pairs (73%) in the measured order, where the mark was 75% and chance gives 50%. No other reagent or sort of surface was tested. Si(CH₃)₄, which doesn't react, lay above SiCl₄ on 5 of the 5 fluorides that have both values, where the mark was 5 of 6. No single step's measured barrier was found. RPBE has no dispersion term, so can put a state that dispersion binds, as it does a large adsorbed molecule, far too high. The methods' agreement is therefore also counted without it. A search with twice the effort and another seed led DFT to a highest saddle or a product over 0.1 eV lower in 8 of 28 repeated cases (by up to 1.19 eV), and to another sort of outcome in 3. On bare oxides alone, it found a lower one in 4 of 7. "], "members": [{"member": "amorphous Al₂O₃ with 7.2 F per nm²", "note": "F* + BCl₃ → Cl* + BFCl₂. The gas is bound as an adduct, by its B to the surface's F. It's on the prepared surface, which can rebuild to a lower form. Its own record lists a doubt.", "r²SCAN+rVV10": -0.57, "HSE06-D3(BJ)": -0.59, "rev-vdW-DF2": -0.4, "RPBE": 0.24, "ωB97M-V": -0.55}, {"member": "fluorinated α-Al₂O₃(0001), with 10.2 F per nm²", "note": "F* + BCl₃ → Cl* + BFCl₂. The gas is bound as an adduct, by its B to the surface's F. It's on the prepared surface, which can rebuild to a lower form. Its own record lists a doubt.", "r²SCAN+rVV10": -0.51, "HSE06-D3(BJ)": -0.51, "rev-vdW-DF2": -0.32, "RPBE": 0.49, "ωB97M-V": -0.52}, {"member": "fluorinated α-Al₂O₃(0001), with 15.3 F per nm²", "note": "F* + BCl₃ → Cl* + BFCl₂. Its own record lists a doubt.", "r²SCAN+rVV10": -0.3, "HSE06-D3(BJ)": -0.38, "rev-vdW-DF2": -0.26, "RPBE": 0.18, "ωB97M-V": -0.32}], "agreement": {"margin": 0.03, "all methods but RPBE": {"on_each_member's_sign": {"agree": 3, "disagree": 0}, "on_each_pair's_order": {"agree": 2, "disagree": 0, "too_close_to_tell": 1}}, "all methods": {"on_each_member's_sign": {"agree": 0, "disagree": 3}, "on_each_pair's_order": {"agree": 0, "disagree": 2, "too_close_to_tell": 1}}, "HSE06-D3(BJ) against r²SCAN+rVV10": {"on_each_member's_sign": {"agree": 3, "disagree": 0}, "on_each_pair's_order": {"agree": 3, "disagree": 0}, "mean_difference": -0.0333, "mean_absolute_difference_as_percent_of_the_mean_size": 7.2, "mean_absolute_difference_in_changes_between_members_as_percent_of_their_mean_size": 29.6}, "rev-vdW-DF2 against r²SCAN+rVV10": {"on_each_member's_sign": {"agree": 3, "disagree": 0}, "on_each_pair's_order": {"agree": 3, "disagree": 0}, "mean_difference": 0.133, "mean_absolute_difference_as_percent_of_the_mean_size": 29.0, "mean_absolute_difference_in_changes_between_members_as_percent_of_their_mean_size": 55.6}, "ωB97M-V against r²SCAN+rVV10": {"on_each_member's_sign": {"agree": 3, "disagree": 0}, "on_each_pair's_order": {"agree": 2, "disagree": 0, "too_close_to_tell": 1}, "mean_difference": -0.00333, "mean_absolute_difference_as_percent_of_the_mean_size": 3.6, "mean_absolute_difference_in_changes_between_members_as_percent_of_their_mean_size": 14.8}, "RPBE against r²SCAN+rVV10": {"on_each_member's_sign": {"agree": 0, "disagree": 3}, "on_each_pair's_order": {"agree": 1, "disagree": 2}, "mean_difference": 0.763, "mean_absolute_difference_as_percent_of_the_mean_size": 165.9, "mean_absolute_difference_in_changes_between_members_as_percent_of_their_mean_size": 192.6}}}, {"quantity": "the reaction energy, in eV", "methods_and_checks": ["A model of a step in thermal atomic layer etching. Materials and reagents are varied systematically, so this pair needn't be a known or workable etch. A star marks what is bound to the surface. Each gas is the one written molecule, though some would condense or form dimers, as those of Al and Ga do strongly. Plane-wave PAW DFT on slabs in the DFT code, with no zero-point terms. A learned potential proposed the structures, r²SCAN+rVV10 converged them, and any other method is a single point on those. This sort missed our check against the temperatures at which chlorosilanes begin to exchange Cl for F on fluoride powders, which tests only an order. Over 14 cases, the path's highest point over the free reagent in r²SCAN+rVV10 put 16 of 22 like pairs (73%) in the measured order, where the mark was 75% and chance gives 50%. No other reagent or sort of surface was tested. Si(CH₃)₄, which doesn't react, lay above SiCl₄ on 5 of the 5 fluorides that have both values, where the mark was 5 of 6. No single step's measured barrier was found. RPBE has no dispersion term, so can put a state that dispersion binds, as it does a large adsorbed molecule, far too high. The methods' agreement is therefore also counted without it. A search with twice the effort and another seed led DFT to a highest saddle or a product over 0.1 eV lower in 8 of 28 repeated cases (by up to 1.19 eV), and to another sort of outcome in 3. On bare oxides alone, it found a lower one in 4 of 7. "], "members": [{"member": "amorphous Al₂O₃ with 7.2 F per nm²", "note": "F* + BCl₃ → Cl* + BFCl₂. It's on the prepared surface, which can rebuild to a lower form. Its own record lists a doubt.", "r²SCAN+rVV10": -0.37, "HSE06-D3(BJ)": -0.42, "rev-vdW-DF2": -0.31, "RPBE": -0.25, "ωB97M-V": -0.41}, {"member": "fluorinated α-Al₂O₃(0001), with 10.2 F per nm²", "note": "F* + BCl₃ → Cl* + BFCl₂. It's on the prepared surface, which can rebuild to a lower form. Its own record lists a doubt.", "r²SCAN+rVV10": -0.4, "HSE06-D3(BJ)": -0.46, "rev-vdW-DF2": -0.35, "RPBE": -0.29, "ωB97M-V": -0.44}, {"member": "fluorinated α-Al₂O₃(0001), with 15.3 F per nm²", "note": "F* + BCl₃ → Cl* + BFCl₂. The surface after is in the lowest form that was found with the ligand on that atom, and not the path's own. Its own record lists a doubt.", "r²SCAN+rVV10": 0.54, "rev-vdW-DF2": 0.55, "RPBE": 0.76, "HSE06-D3(BJ)": 0.41, "ωB97M-V": 0.45}], "agreement": {"margin": 0.03, "all methods but RPBE": {"on_each_member's_sign": {"agree": 3, "disagree": 0}, "on_each_pair's_order": {"agree": 2, "disagree": 0, "too_close_to_tell": 1}}, "all methods": {"on_each_member's_sign": {"agree": 3, "disagree": 0}, "on_each_pair's_order": {"agree": 2, "disagree": 0, "too_close_to_tell": 1}}, "HSE06-D3(BJ) against r²SCAN+rVV10": {"on_each_member's_sign": {"agree": 3, "disagree": 0}, "on_each_pair's_order": {"agree": 2, "disagree": 0, "too_close_to_tell": 1}, "mean_difference": -0.08, "mean_absolute_difference_as_percent_of_the_mean_size": 18.3, "mean_absolute_difference_in_changes_between_members_as_percent_of_their_mean_size": 8.5}, "rev-vdW-DF2 against r²SCAN+rVV10": {"on_each_member's_sign": {"agree": 3, "disagree": 0}, "on_each_pair's_order": {"agree": 2, "disagree": 0, "too_close_to_tell": 1}, "mean_difference": 0.04, "mean_absolute_difference_as_percent_of_the_mean_size": 9.2, "mean_absolute_difference_in_changes_between_members_as_percent_of_their_mean_size": 5.3}, "ωB97M-V against r²SCAN+rVV10": {"on_each_member's_sign": {"agree": 3, "disagree": 0}, "on_each_pair's_order": {"agree": 2, "disagree": 0, "too_close_to_tell": 1}, "mean_difference": -0.0567, "mean_absolute_difference_as_percent_of_the_mean_size": 13.0, "mean_absolute_difference_in_changes_between_members_as_percent_of_their_mean_size": 5.3}, "RPBE against r²SCAN+rVV10": {"on_each_member's_sign": {"agree": 3, "disagree": 0}, "on_each_pair's_order": {"agree": 2, "disagree": 0, "too_close_to_tell": 1}, "mean_difference": 0.15, "mean_absolute_difference_as_percent_of_the_mean_size": 34.4, "mean_absolute_difference_in_changes_between_members_as_percent_of_their_mean_size": 11.7}}}]}